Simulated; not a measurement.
{"formula": "Sr3PtGa10O20", "space_group": "C2/m", "property": "dielectric response", "method": {"name": "r²SCAN perturbation theory, at 0 K", "program": "dft", "known_error": "In our tests against measurements, in r²SCAN, electronic permittivities under 5, in transition metals' compounds, were typically 10% off (4 crystals), and static ones under 20 were 4% off (85, mostly measured at room temperature)."}, "notes": ["The indices and the reflectance, at normal incidence, hold well below the gap and above the vibrations, and the polarisability is by Clausius and Mossotti's relation. A single permittivity is a mean over directions, and the single index and the reflectance follow from the mean electronic permittivity. The principal indices are listed lowest first, and the birefringence is their spread.", "Tensors have x along a and y in the plane of a and b, and a Born tensor is that of the atom at its site's listed position, with a row for each direction of the field. An element's sites are numbered in the structure's order.", "The listed frequencies are harmonic, at Γ and transverse, with each degenerate set given once. Stability away from Γ wasn't calculated.", "The values leave out spin–orbit coupling.", "The remaining notes are on the crystal's structure and ground state.", "In our tests on compounds of Rh, Ir, Pd, Pt or Au with oxygen or a halogen, the gap in r²SCAN was typically 30 to 50% narrower than HSE06's, which may itself be too wide."], "structure": {"cell": {"a": 15.5, "b": 11.626, "c": 5.178, "beta": 108.96}, "sites": [["Sr", "2a", 0, 0, 0], ["Sr", "4i", 0.2746, 0, 0.2929], ["Pt", "2b", 0, 0.5, 0], ["Ga", "4h", 0, 0.3664, 0.5], ["Ga", "8j", 0.1386, 0.283, 0.1673], ["Ga", "8j", 0.1424, 0.136, 0.6543], ["O", "4i", 0.0946, 0, 0.4933], ["O", "4i", 0.4327, 0, 0.5993], ["O", "8j", 0.0756, 0.3813, 0.8865], ["O", "8j", 0.08, 0.2522, 0.4223], ["O", "8j", 0.1409, 0.1404, 0.009], ["O", "8j", 0.2406, 0.3627, 0.3498]], "relaxed_in": "r²SCAN", "starting_structure": "a guess, made by putting other elements into another crystal's structure, and relaxing or resizing it with learned potentials"}, "values": {"static_permittivity": 13.9, "electronic_permittivity": 3.54, "ionic_permittivity": 10.4, "refractive_index": 1.88, "principal_refractive_indices": [1.839, 1.887, 1.92], "birefringence": 0.081, "reflectance_below_the_gap": 0.094, "electronic_polarisability_Å3_per_formula_unit": 48.3, "static_permittivity_tensor": [[15.6, 0, -4.6], [0, 13.3, 0], [-4.6, 0, 12.8]], "electronic_permittivity_tensor": [[3.41, 0, -0.08], [0, 3.56, 0], [-0.08, 0, 3.66]], "born_charges_e": [{"site": "Sr1", "mean": 2.64, "tensor": [[2.68, 0, 0.27], [0, 2.47, 0], [0.22, 0, 2.76]]}, {"site": "Sr2", "mean": 2.56, "tensor": [[2.65, 0, 0.07], [0, 2.34, 0], [0.21, 0, 2.68]]}, {"site": "Pt", "mean": 2.51, "tensor": [[2.3, 0, -0.68], [0, 2.58, 0], [-0.47, 0, 2.63]]}, {"site": "Ga1", "mean": 3.16, "tensor": [[2.81, 0, -0.67], [0, 3.09, 0], [-0.51, 0, 3.59]]}, {"site": "Ga2", "mean": 2.79, "tensor": [[2.69, -0.27, 0.44], [-0.23, 2.89, -0.32], [0.01, 0.01, 2.8]]}, {"site": "Ga3", "mean": 2.8, "tensor": [[2.71, -0.16, -0.19], [-0.1, 2.95, 0.13], [0, -0.19, 2.73]]}, {"site": "O1", "mean": -2.02, "tensor": [[-1.54, 0, -0.19], [0, -2.62, 0], [-0.17, 0, -1.91]]}, {"site": "O2", "mean": -1.85, "tensor": [[-1.46, 0, -0.04], [0, -1.47, 0], [-0.03, 0, -2.63]]}, {"site": "O3", "mean": -1.8, "tensor": [[-1.67, 0.79, -0.11], [0.78, -1.84, 0.07], [0.06, 0.03, -1.9]]}, {"site": "O4", "mean": -2.05, "tensor": [[-2.05, 0.53, 0.35], [0.49, -2.15, 0.35], [0.27, 0.45, -1.96]]}, {"site": "O5", "mean": -2.02, "tensor": [[-1.65, 0.29, 0.3], [0.17, -2.18, -0.31], [0.19, -0.26, -2.22]]}, {"site": "O6", "mean": -1.93, "tensor": [[-2.51, -0.21, -0.28], [-0.01, -1.61, -0.17], [-0.21, -0.19, -1.67]]}], "infrared_active_frequencies_cm-1": [60, 64, 84, 85, 98, 105, 109, 116, 146, 147, 154, 164, 170, 185, 193, 200, 220, 226, 230, 236, 239, 241, 260, 270, 274, 277, 298, 317, 358, 384, 396, 430, 449, 458, 473, 491, 526, 534, 539, 585, 629, 633, 657, 667, 676, 688, 696, 721, 733, 820, 823], "permittivity_that_each_adds": [3.64, 0.0, 0.04, 1.84, 0.11, 0.0, 0.15, 0.0, 0.61, 0.16, 0.03, 0.23, 0.01, 0.1, 0.02, 0.22, 0.11, 0.01, 0.05, 0.08, 0.09, 0.16, 0.09, 0.01, 0.01, 0.53, 0.01, 0.05, 0.1, 0.01, 0.12, 0.06, 0.04, 0.13, 0.3, 0.06, 0.11, 0.11, 0.33, 0.16, 0.13, 0.02, 0.04, 0.09, 0.06, 0.02, 0.0, 0.04, 0.02, 0.05, 0.0], "other_optical_frequencies_cm-1": [72, 83, 117, 118, 121, 125, 128, 143, 147, 165, 177, 181, 186, 194, 208, 219, 227, 241, 263, 263, 280, 285, 296, 322, 328, 335, 376, 380, 453, 467, 483, 494, 507, 546, 553, 553, 593, 638, 640, 646, 665, 680, 693, 694, 735, 740, 791, 800], "highest_polar_longitudinal_frequency_cm-1": 848}, "ground_state": {"method": "r²SCAN", "program": "dft", "energy_above_hull_meV_per_atom": 0, "magnetic_order": "none"}, "notes_on_the_results": {"notes": ["Of the 10.4 that the ions add to the mean permittivity, 3.64 comes from the vibration at 60 cm⁻¹ (kinetic energy 62% Sr, 20% O and 10% Ga) and 1.84 from that at 85 cm⁻¹ (41% Sr, 39% O and 20% Ga). The polar vibrations' mean frequency, weighted by what each adds and taken over inverse squares, is 87 cm⁻¹.", "The lowest optical vibration's kinetic energy is 62% Sr, 20% O and 10% Ga, and the highest one's 92% O.", "The structure's symmetry forbids piezoelectricity."]}, "run_times": {"this_property": ["r²SCAN DFPT Γ-point phonons, permittivity and Born charges with their ground state (34 atoms, 36 k-points, further k-points of its own for the field's response): 85 s on 16 vCPUs (AMD EPYC)."]}}